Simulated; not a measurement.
{"material": "amorphous Sc₀.₅Si₀.₅O₁.₅N₀.₁₇ on GaN", "family": "amorphous insulators on GaN and silicon carbide", "design": {"channel": "GaN", "host": "Sc", "guest": "Si", "share": 0.5, "nitrogen": 0.1}, "what": "one cell of amorphous Sc₀.₅Si₀.₅O₁.₅N₀.₁₇", "formula": "Sc21N7O63Si21", "method": "Quenched from the melt with the learned potential PET-MAD, which also gave the vibrations, and relaxed with its cell in r²SCAN (our DFT code). The gap with vibrations is from one snapshot, so its difference from the gap at rest is noisy. A gap is at Γ. It passes over one filled level for every 20 anions, and up to as many empty ones that are spread over fewer than ten atoms. The optical permittivity is from r²SCAN in VASP.", "check_against_measurements": {"summary": "Barriers for holes were compared with 18 photoemission values from three groups, mostly of simple oxides on GaN. A change of insulator within one group's values was 0.63 eV off, against 1.03 eV for predicting no change, but among the metal oxides alone it was hardly better than predicting no change. Barriers for electrons failed the same check (1.6 eV off, no better than no change), and oxynitrides, the interface's own dipole and the other properties are unchecked.", "properties": {"barrier for holes": {"bar": "missed, with an error in a change of 0.63 eV, where 0.5 was allowed and predicting no change gives 1.03", "least_change_taken_as_resolved": "0.65 eV"}}, "failed": {"barrier for electrons": "an error in a change of 1.63 eV, against a bar of 0.50 and 1.60 for predicting no change"}}, "known_limit": "Against 12 measured cases on GaN and SiC, ten of this method's conduction edges were within about 0.8 eV, as often high as low. MgO's was about 3 eV too low, and that of an oxide of Al and Ti 1.5 eV too high. So a change in the barrier for electrons between insulators was no better than predicting none.", "caveats": ["By our own rule, a cell is partly crystallised if its cations' strongest Bragg peak is over half a perfect crystal's. Glassy ones have 0.15 to 0.4 of it, and some lie between.", "The hybrid's gaps of these glasses can miss those of real films by about 2 eV either way. Silica's is 9.9 eV against a measured 8.9 (Afanas'ev and Stesmans, 2000), and MgO's barriers on GaN are 2.3 eV for holes and 0.1 for electrons, against a measured 1.2 and 2.8 (Supardan and colleagues, 2019)."], "quench_ps": 13.8, "partly_crystallised": false, "density_g_cm3": 2.928, "optical_permittivity_zz": 3.088, "gap_ev": {"r2scan": 4.343, "hse06": 5.556, "dielectric_dependent_pbe0": 7.072, "dielectric_dependent_pbe0_with_vibrations": 6.933}, "cations": {"Sc": {"anions_around": 5.905, "median_bond_angstrom": 2.128}, "Si": {"anions_around": 4.0, "median_bond_angstrom": 1.631}}, "largest_force_left_ev_angstrom": 0.023, "structure_from_learned_potential": {"lattice_angstrom": [[11.489, 0.0, 0.0], [0.0, 11.489, 0.0], [0.0, 0.0, 11.489]], "sites_fractional": [["N", 0.9954, 0.5156, 0.6838], ["O", 0.1063, 0.8715, 0.3579], ["Si", 0.6542, 0.1845, 0.4432], ["Si", 0.9645, 0.5146, 0.3672], ["Sc", 0.1775, 0.1969, 0.333], ["O", 0.3966, 0.2963, 0.8503], ["O", 0.8363, 0.0014, 0.7849], ["Sc", 0.438, 0.5927, 0.6536], ["Sc", 0.9254, 0.2733, 0.2092], ["O", 0.0076, 0.1454, 0.0756], ["Sc", 0.6067, 0.3513, 0.6521], ["O", 0.7964, 0.3489, 0.6828], ["O", 0.0675, 0.1275, 0.8234], ["Sc", 0.753, 0.1566, 0.7325], ["Sc", 0.3961, 0.0699, 0.102], ["Sc", 0.3846, 0.1273, 0.516], ["Si", 0.6401, 0.7872, 0.9672], ["O", 0.3662, 0.5363, 0.4861], ["Sc", 0.5275, 0.6017, 0.3688], ["O", 0.7527, 0.1067, 0.1262], ["O", 0.7424, 0.2959, 0.4116], ["O", 0.166, 0.277, 0.9701], ["Si", 0.1322, 0.2113, 0.0905], ["Si", 0.5868, 0.4111, 0.209], ["O", 0.8497, 0.4919, 0.4632], ["O", 0.9973, 0.2942, 0.5935], ["O", 0.7059, 0.0665, 0.384], ["Sc", 0.6956, 0.586, 0.8052], ["O", 0.1099, 0.1038, 0.5588], ["O", 0.1355, 0.8592, 0.7297], ["O", 0.6741, 0.8639, 0.0771], ["O", 0.871, 0.3623, 0.062], ["O", 0.286, 0.2719, 0.4343], ["O", 0.2647, 0.0505, 0.3808], ["Si", 0.9926, 0.1718, 0.5215], ["Si", 0.235, 0.9151, 0.4026], ["Si", 0.8104, 0.7193, 0.3067], ["O", 0.1018, 0.2974, 0.1991], ["O", 0.3053, 0.4767, 0.7053], ["O", 0.6174, 0.0192, 0.7761], ["O", 0.5056, 0.8049, 0.9292], ["Sc", 0.9404, 0.0451, 0.9344], ["O", 0.796, 0.6598, 0.1813], ["O", 0.7091, 0.6841, 0.4032], ["N", 0.3863, 0.8906, 0.1204], ["O", 0.6819, 0.4831, 0.2915], ["Si", 0.6257, 0.1671, 0.1261], ["Si", 0.7204, 0.9246, 0.7605], ["O", 0.6654, 0.6476, 0.9706], ["O", 0.7181, 0.8168, 0.8494], ["Si", 0.7191, 0.4369, 0.426], ["O", 0.344, 0.0872, 0.691], ["O", 0.2368, 0.9031, 0.5473], ["O", 0.3959, 0.0114, 0.9338], ["O", 0.4747, 0.9779, 0.5072], ["Sc", 0.5585, 0.3593, 0.9169], ["Sc", 0.4744, 0.1186, 0.8134], ["N", 0.6004, 0.4689, 0.5078], ["Sc", 0.178, 0.0379, 0.6976], ["O", 0.2414, 0.1416, 0.1484], ["N", 0.3433, 0.8305, 0.3564], ["Si", 0.4692, 0.8623, 0.4336], ["O", 0.5719, 0.6813, 0.713], ["O", 0.8781, 0.0997, 0.5613], ["O", 0.8099, 0.8636, 0.3117], ["O", 0.5432, 0.0723, 0.1935], ["O", 0.9284, 0.8316, 0.5118], ["O", 0.5428, 0.1984, 0.0145], ["O", 0.5168, 0.2143, 0.4191], ["O", 0.6545, 0.1815, 0.5846], ["Sc", 0.7747, 0.5403, 0.0608], ["Si", 0.4278, 0.81, 0.2322], ["Sc", 0.8125, 0.959, 0.4829], ["Si", 0.0303, 0.7752, 0.4294], ["O", 0.9268, 0.4363, 0.261], ["O", 0.0999, 0.6093, 0.879], ["Sc", 0.6642, 0.7256, 0.5785], ["Si", 0.3895, 0.8699, 0.9743], ["O", 0.2935, 0.6946, 0.6565], ["Sc", 0.424, 0.3747, 0.4417], ["O", 0.5041, 0.7387, 0.4965], ["Sc", 0.1165, 0.7839, 0.8931], ["O", 0.7345, 0.4125, 0.9018], ["O", 0.7882, 0.6427, 0.6659], ["O", 0.0012, 0.1933, 0.38], ["Sc", 0.6868, 0.9583, 0.2195], ["Si", 0.3322, 0.3413, 0.7326], ["O", 0.0812, 0.4894, 0.4386], ["Sc", 0.9236, 0.6331, 0.5718], ["O", 0.0129, 0.8999, 0.9565], ["N", 0.9816, 0.3643, 0.8396], ["O", 0.6083, 0.2412, 0.7943], ["O", 0.635, 0.2794, 0.2104], ["O", 0.5981, 0.4545, 0.0774], ["O", 0.7198, 0.8882, 0.6205], ["O", 0.5532, 0.4708, 0.7711], ["Si", 0.9337, 0.3801, 0.6828], ["O", 0.4694, 0.4363, 0.2814], ["O", 0.1976, 0.2879, 0.7409], ["O", 0.8311, 0.1982, 0.8912], ["Si", 0.1042, 0.2636, 0.8439], ["Si", 0.8499, 0.3319, 0.9261], ["Sc", 0.1983, 0.5437, 0.5586], ["O", 0.4203, 0.3005, 0.623], ["O", 0.4654, 0.6757, 0.2261], ["O", 0.8757, 0.5728, 0.8996], ["Si", 0.9946, 0.533, 0.8342], ["O", 0.2774, 0.8081, 0.9249], ["N", 0.1077, 0.7046, 0.5355], ["N", 0.9484, 0.6679, 0.3596], ["O", 0.5467, 0.8677, 0.309], ["Si", 0.1952, 0.7873, 0.6222]]}, "structure_after_r2scan": {"lattice_angstrom": [[11.257, 0.044, 0.168], [0.044, 11.76, -0.111], [0.168, -0.111, 11.312]], "sites_fractional": [["N", 0.0149, 0.515, 0.6845], ["O", 0.1078, 0.876, 0.3622], ["Si", 0.673, 0.1903, 0.431], ["Si", 0.9788, 0.5257, 0.3561], ["Sc", 0.1785, 0.1879, 0.3378], ["O", 0.3893, 0.2984, 0.852], ["O", 0.8298, 0.0019, 0.7948], ["Sc", 0.4359, 0.5935, 0.6691], ["Sc", 0.9285, 0.2893, 0.2213], ["O", 0.9964, 0.1576, 0.0883], ["Sc", 0.6132, 0.3542, 0.6463], ["O", 0.7912, 0.408, 0.6853], ["O", 0.062, 0.1305, 0.8262], ["Sc", 0.7505, 0.1491, 0.7334], ["Sc", 0.3898, 0.0531, 0.114], ["Sc", 0.3894, 0.1276, 0.5173], ["Si", 0.6274, 0.7753, 0.9609], ["O", 0.3763, 0.5373, 0.4934], ["Sc", 0.5247, 0.5972, 0.378], ["O", 0.7478, 0.0841, 0.0872], ["O", 0.7618, 0.2965, 0.3809], ["O", 0.1611, 0.2755, 0.9727], ["Si", 0.1291, 0.2112, 0.0949], ["Si", 0.5875, 0.401, 0.1996], ["O", 0.8577, 0.4924, 0.4476], ["O", 0.9718, 0.2858, 0.6057], ["O", 0.7211, 0.0712, 0.372], ["Sc", 0.7081, 0.5666, 0.7953], ["O", 0.1192, 0.116, 0.5565], ["O", 0.1267, 0.8643, 0.7396], ["O", 0.6563, 0.8474, 0.0772], ["O", 0.8615, 0.3612, 0.0685], ["O", 0.2944, 0.2631, 0.4301], ["O", 0.274, 0.0445, 0.3787], ["Si", 0.9911, 0.1695, 0.5265], ["Si", 0.2385, 0.9151, 0.408], ["Si", 0.8139, 0.7185, 0.3035], ["O", 0.1111, 0.2961, 0.2091], ["O", 0.3021, 0.4767, 0.7107], ["O", 0.6112, 0.0257, 0.7746], ["O", 0.489, 0.7881, 0.9249], ["Sc", 0.9118, 0.0533, 0.9581], ["O", 0.8007, 0.662, 0.1752], ["O", 0.7139, 0.6766, 0.4027], ["N", 0.3838, 0.88, 0.1277], ["O", 0.6934, 0.4728, 0.2696], ["Si", 0.6241, 0.1558, 0.1066], ["Si", 0.714, 0.928, 0.7633], ["O", 0.6618, 0.6411, 0.9602], ["O", 0.7051, 0.8214, 0.8469], ["Si", 0.7299, 0.4346, 0.4073], ["O", 0.3408, 0.0922, 0.6961], ["O", 0.2339, 0.907, 0.5559], ["O", 0.3933, 0.0009, 0.9412], ["O", 0.4799, 0.9787, 0.5094], ["Sc", 0.5502, 0.3608, 0.9134], ["Sc", 0.4675, 0.1225, 0.8257], ["N", 0.6078, 0.458, 0.4934], ["Sc", 0.1725, 0.0401, 0.7008], ["O", 0.2327, 0.1308, 0.1469], ["N", 0.3468, 0.8248, 0.3668], ["Si", 0.4747, 0.8611, 0.4396], ["O", 0.5821, 0.6677, 0.7112], ["O", 0.8867, 0.0838, 0.5656], ["O", 0.8079, 0.8592, 0.308], ["O", 0.5463, 0.0694, 0.1894], ["O", 0.9225, 0.8312, 0.5113], ["O", 0.5341, 0.1881, 0.0016], ["O", 0.5306, 0.214, 0.4205], ["O", 0.688, 0.2017, 0.5737], ["Sc", 0.765, 0.5402, 0.0623], ["Si", 0.432, 0.8021, 0.2372], ["Sc", 0.8116, 0.9569, 0.4777], ["Si", 0.0317, 0.7783, 0.4306], ["O", 0.9526, 0.4535, 0.2428], ["O", 0.0991, 0.6204, 0.8861], ["Sc", 0.6752, 0.729, 0.5816], ["Si", 0.3787, 0.8631, 0.9788], ["O", 0.2898, 0.6991, 0.6654], ["Sc", 0.4286, 0.3701, 0.4428], ["O", 0.5116, 0.7425, 0.5022], ["Sc", 0.0932, 0.7948, 0.9059], ["O", 0.7298, 0.4115, 0.9053], ["O", 0.8038, 0.6538, 0.6697], ["O", 0.9984, 0.1972, 0.3853], ["Sc", 0.6866, 0.9499, 0.2098], ["Si", 0.3289, 0.3431, 0.7329], ["O", 0.0879, 0.5014, 0.4404], ["Sc", 0.9343, 0.6239, 0.5681], ["O", 0.9882, 0.9111, 0.9744], ["N", 0.9804, 0.369, 0.8429], ["O", 0.6067, 0.243, 0.7859], ["O", 0.6388, 0.2714, 0.1862], ["O", 0.5831, 0.4527, 0.0714], ["O", 0.7155, 0.8931, 0.6208], ["O", 0.5477, 0.4675, 0.7701], ["Si", 0.9336, 0.3921, 0.6877], ["O", 0.472, 0.4272, 0.2821], ["O", 0.193, 0.291, 0.7381], ["O", 0.8287, 0.2067, 0.8843], ["Si", 0.0993, 0.263, 0.8449], ["Si", 0.8469, 0.3351, 0.9299], ["Sc", 0.2006, 0.552, 0.5673], ["O", 0.4212, 0.302, 0.6217], ["O", 0.4728, 0.6711, 0.2325], ["O", 0.8751, 0.5692, 0.8995], ["Si", 0.0027, 0.5363, 0.8384], ["O", 0.2558, 0.8157, 0.938], ["N", 0.1088, 0.7111, 0.5385], ["N", 0.957, 0.673, 0.3538], ["O", 0.5509, 0.8662, 0.3089], ["Si", 0.1917, 0.7923, 0.6308]]}, "run_times": ["r²SCAN and HSE06 on the channel's crystal in our DFT code (4 atoms): 11 s on 16 vCPUs (Intel Xeon).", "melt, quench and vibrations of the glass with PET-MAD, 6 runs (112 atoms): 2,454 to 2,756 s each on 4 vCPUs (AMD EPYC).", "r²SCAN relaxation of the glass in our DFT code, 6 runs (112 atoms): 258 to 457 s each on 16 vCPUs (Intel Xeon).", "levels of the glass in our DFT code, once with HSE06 and twice with dielectric-dependent PBE0, 6 runs (112 atoms): 338 to 766 s each on 16 vCPUs (Intel Xeon).", "melt and quench of the insulator on the channel with PET-MAD, 10 runs (294 atoms): 1,019 to 3,264 s each on 16 vCPUs (AMD EPYC, Intel Xeon).", "r²SCAN relaxation of the stack in our DFT code, 10 runs (384 atoms): 346 to 936 s each on 16 vCPUs (Intel Xeon)."]}